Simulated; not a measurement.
{"step": "dmap* + HI* → Hdmap* + I*", "abbreviations": {"Hdmap": "1-dimethylamino-2-propanol, C5H13NO", "dmap": "1-dimethylamino-2-propoxide, C5H12NO"}, "face": "Cu(111)", "about": "Part of a network of reactions for the thermal atomic layer deposition of Cu on itself. The slab was cut from the crystal at rev-vdW-DF2's lattice (a = 3.608 Å), and is 6.2 Å thick, with its lowest 50% of atoms held. In rev-vdW-DF2's tests of this slab with Cl, CO and an adatom, a finer k-mesh than the energies' moved an energy of adsorption by up to 0.02 eV (1.4%), a wider cell (where the site was the same) by 0.03 eV (2.2%), and more held layers by 0.04 eV (3.0%), where the percentages are of those energies' mean size.", "method": "Plane-wave PAW DFT in our DFT code. rev-vdW-DF2 made the structures and vibrations, from starts that learned potentials proposed, and r²SCAN+rVV10, optB88-vdW and RPBE are single points on those structures. optB88-vdW is close kin to rev-vdW-DF2, so their agreement shows little, and RPBE has no dispersion, so it binds large fragments too weakly. A star marks what is adsorbed. Each fragment is alone in its cell on a clean face, where a film that grows is crowded and rough. Energies are electronic, with no zero-point energy unless they say so. The slab is Cu64, with its lowest 32 atoms held, in a cell of 0.90 nm² by 25 Å, with a dipole correction. Its k-mesh is 2×2 shifted for structures and 4×4 shifted for energies, which are extrapolated from a Gaussian smearing of 0.2 eV. Each energy had a search for lower electronic states. rev-vdW-DF2's also tested for a magnet, and the other methods have spin only where it found one. Wavenumbers are with the slab held still, so by the reduced mass the stretch of a bond to one of its atoms is too low, by up to about half where that atom is much the lighter. Reactants and products are each at their lowest found, and apart, from runs that aren't among those timed here. Atoms count as bonded within 1.22 times the sum of their covalent radii plus 0.1 Å, and hollows of different stacking aren't told apart.", "search": "The learned potential PET-MAD began 36 scans and 80 guesses with the bonds half made, and refined the lowest, which it also tried at 24 other places. Another learned potential climbed from 32 copies of the lowest tops. DFT tried 2 of the lowest paths, and a lower one may exist. Moves between sites and conformers are taken to be faster than the step. One calculator jumped between all these structures, which is the likely cause of any warning on its trajectory's energy.", "known_errors": ["Against 15 barriers of small molecules on Ru, Rh, Ir and NiAl, derived from measurements (three are those of functionals that match molecular beams, one of them RPBE), the mean absolute error was 0.41 eV (46% of the mean size) in rev-vdW-DF2, 0.50 (55%) in r²SCAN+rVV10, 0.35 (39%) in optB88-vdW and 0.16 (18%) in RPBE. On average rev-vdW-DF2 put the 7 from the gas 0.56 eV (77%) too low, the 5 splittings on the surface 0.29 eV (31%) too low and the 3 recombinations 0.28 eV (22%) too high. In rev-vdW-DF2, 29 differences between them of over 0.2 eV (0.87 on average) were 58% off, and 86% had the right sign. So rev-vdW-DF2 missed our pass mark (0.2 eV and 25%, with differences under 50% off and 85% right in sign). RPBE met it. Trends between faces are barely tested. No measured case had a halogen, a precursor or a large ligand, or was on Mo or a silicide.", "A random 162 steps were searched again on PET-MAD alone, about three times as hard and from another seed. In rev-vdW-DF2 its top was over 0.1 eV lower (about 14% of a typical barrier) in 24, and that much higher in 11. Only 10 of the lower ones were converged saddles that lead to the products, and those were at most 0.5 eV lower.", "As a test of the program alone, VASP made r²SCAN+rVV10 single points on the same structures for 1099 steps of smaller fragments without spin. Its barriers differed from our DFT code's by a mean 0.004 eV (0.6% of their mean size), and by at most 0.03."], "outcome": "The top is a saddle that was converged on DFT's forces, with a negative curvature along its mode. DFT relaxations from its two sides gave the structures before and after it. Those could stop at 0.05 eV/Å, so either may be a shelf and no true minimum.", "top_above_the_reactants_eV": {"r²SCAN+rVV10": 0.47, "optB88-vdW": 0.38, "RPBE": 0.51}, "reaction_energy_eV": {"rev-vdW-DF2": -1.3, "r²SCAN+rVV10": -1.29, "optB88-vdW": -1.27, "RPBE": -1.55, "range": "0.28 eV, 21% of their mean size (0.03 eV without RPBE)", "signs": "agree"}, "rates": {"about": "By transition-state theory, at kT/h over the highest in free energy of the top and the two sides, with no tunnelling, diffusion or count of equivalent paths. Where two fragments meet, a constant is per site, and is to be multiplied by both coverages. The adsorbate's atoms vibrate harmonically on a rigid slab, with imaginary modes and those under 50 cm⁻¹ raised to that, which understates the entropy of what is loosely bound.", "°C": [200, 300, 400], "forward": {"rev-vdW-DF2_zero_point_change_to_the_top_eV": -0.03, "rev-vdW-DF2_prefactor_over_the_top_at_300_°C_per_s": "1.4e+12", "log10_rate_constant_per_s": {"rev-vdW-DF2": [8.1, 8.8, 9.3], "r²SCAN+rVV10": [7.4, 8.3, 8.8], "optB88-vdW": [8.4, 9.0, 9.5], "RPBE": [7.0, 7.9, 8.5], "range": [1.4, 1.1, 1.0], "range_without_RPBE": [1.0, 0.7, 0.7]}}, "backward": {"rev-vdW-DF2_zero_point_change_to_the_top_eV": -0.15, "rev-vdW-DF2_prefactor_over_the_top_at_300_°C_per_s": "1.4e+12", "log10_rate_constant_per_s": {"rev-vdW-DF2": [-4.4, -1.5, 0.5], "r²SCAN+rVV10": [-5.0, -2.0, 0.1], "optB88-vdW": [-3.9, -1.1, 0.9], "RPBE": [-8.3, -4.7, -2.1], "range": [4.4, 3.6, 3.0], "range_without_RPBE": [1.1, 0.9, 0.8]}}}, "in_rev-vdW-DF2": {"apart": {"dmap*": "O to 3 Cu; N to 1 Cu", "HI*": "I to 1 Cu", "Hdmap*": "N to 1 Cu", "I*": "I to 3 Cu"}, "along_the_path": {"before": {"eV_against_the_top_on_the_structures_mesh": -0.45, "parting_I20–H21_Å": 1.67, "forming_O7–H21_Å": 6.39, "bonded": "O to 3 Cu; N to 1 Cu"}, "top": {"eV_against_the_top_on_the_structures_mesh": 0.0, "parting_I20–H21_Å": 1.65, "forming_O7–H21_Å": 2.92, "bonded": "O to 2 Cu; N to 1 Cu; I to 1 Cu"}, "after": {"eV_against_the_top_on_the_structures_mesh": -1.76, "parting_I20–H21_Å": 2.77, "forming_O7–H21_Å": 0.98, "bonded": "N to 1 Cu; I to 3 Cu"}}, "at_the_top": {"bonds_to_the_slab_Å": {"O7–Cu(s)": [2.03, 2.04], "N11–Cu(s)": [2.29], "I20–Cu(s)": [2.88]}, "own_bonds_Å": {"C1–C5": 1.52, "C5–O7": 1.42, "C5–C8": 1.54, "C8–N11": 1.48, "N11–C12": 1.48, "N11–C16": 1.47, "I20–H21": 1.65}, "bader_charge_e": -0.5, "bader_charges_e": {"C1": 0.02, "C5": 0.52, "O7": -1.07, "C8": 0.29, "N11": -0.93, "C12": 0.29, "C16": 0.29, "I20": 0.1}, "work_function_eV": {"clean": 5.02, "with_it": 3.62}, "d_band_centre_of_the_bonded_atoms_when_clean_eV": -2.44, "largest_move_of_a_slab_atom_Å": 0.21, "wavenumbers_cm-1": "142i 27 35 44 70 78 87 112 134 164 194 215 241 250 293 306 319 345 424 428 453 517 539 826 849 902 911 989 1005 1032 1075 1081 1098 1142 1156 1219 1247 1270 1320 1337 1347 1378 1401 1413 1418 1427 1429 1436 1437 1441 2043 2602 2854 2860 2868 2916 2958 2975 2977 2985 3001 3009 3018", "structure_Å": "C1 0.00 0.00 3.63; H2 0.14 -0.89 4.26; H3 0.07 0.89 4.27; H4 -1.01 -0.04 3.18; C5 1.05 0.04 2.53; H6 0.97 -0.94 1.98; O7 0.83 1.12 1.64; C8 2.48 0.13 3.09; H9 2.48 -0.02 4.19; H10 2.85 1.15 2.88; N11 3.44 -0.83 2.49; C12 4.80 -0.45 2.93; H13 5.53 -1.17 2.53; H14 4.87 -0.45 4.04; H15 5.04 0.55 2.56; C16 3.16 -2.19 3.01; H17 3.90 -2.89 2.59; H18 2.16 -2.52 2.70; H19 3.23 -2.20 4.12; I20 -2.46 2.95 2.78; H21 -0.96 2.62 3.39; Cu(s) -0.49 1.17 0.08; Cu(s) 2.10 1.27 0.06; Cu(s) 3.37 -0.97 0.21; Cu(s) -1.76 3.44 0.02"}}, "run_times": ["a search for a fragment's poses with the learned potential PET-MAD (83 atoms): 927 s on 16 vCPUs (Intel Xeon).", "a search for a step's saddles with the learned potential PET-MAD (85 atoms): 4,083 s on 16 vCPUs (Intel Xeon).", "rev-vdW-DF2 search for a saddle and its ends in our DFT code, with the learned potential PET-MAD choosing the steps, 2 runs (85 atoms): 722 to 1,821 s each on 16 vCPUs (AMD EPYC).", "rev-vdW-DF2 relaxation of a slab in our DFT code (64 atoms): 33 s on 16 vCPUs (AMD EPYC).", "rev-vdW-DF2 single point on a slab in our DFT code, with a search for lower electronic states, 3 runs (64 to 85 atoms): 22 to 474 s each on 16 vCPUs (AMD EPYC, Intel Xeon).", "r²SCAN+rVV10 single point on a slab in our DFT code, with a search for lower electronic states, 2 runs (64 to 85 atoms): 181 to 210 s each on 16 vCPUs (AMD EPYC).", "optB88-vdW single point on a slab in our DFT code, with a search for lower electronic states, 2 runs (64 to 85 atoms): 73 to 226 s each on 16 vCPUs (Intel Xeon).", "RPBE single point on a slab in our DFT code, with a search for lower electronic states, 2 runs (64 to 85 atoms): 50 to 98 s each on 16 vCPUs (AMD EPYC).", "searches for saddles and their ends with a learned potential, and not DFT (85 atoms): 23 s on one shared H100.", "rev-vdW-DF2 force constants of an adsorbate by finite differences in our DFT code, 4 runs (85 atoms): 516 to 784 s each on 16 vCPUs (AMD EPYC, Intel Xeon)."]}